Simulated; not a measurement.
{"formula": "RbLi2InCl6", "space_group": "R-3", "property": "Bader charges", "method": {"name": "r²SCAN+rVV10, with Bader's analysis of the density", "program": "our DFT code", "known_error": "In our tests on over 100 crystals, our DFT code's and VASP's mean charges of an element differed by 0.01 e in the median, and by about 0.3 e at most, in perchlorates, where our DFT code's match a calculation with all the electrons."}, "notes": ["A Bader charge is not an oxidation state: in a salt it's usually smaller, and in an alloy it also counts how the atoms share the space.", "Our own script averages the atoms' charges, and gives any maximum of the density on a bond between two like atoms of a non-metal or metalloid to those atoms.", "The remaining notes are on the crystal's structure and ground state.", "The gap of a halide in r²SCAN+rVV10 is typically 25 to 35% too narrow, by our tests."], "structure": {"cell": {"a": 6.374, "c": 23.213}, "sites": [["Rb", "3a", 0, 0, 0], ["Li", "6c", 0, 0, 0.1706], ["In", "3b", 0, 0, 0.5], ["Cl", "18f", 0.0017, 0.329, 0.4392]], "relaxed_in": "r²SCAN+rVV10", "starting_structure": "a calculated one from the Alexandria database"}, "values": {"mean_charges_e": {"Rb": 0.89, "Li": 0.91, "In": 1.75, "Cl": -0.74}, "mean_basin_volumes_Å3": {"Rb": 28.1, "Li": 3.6, "In": 13.4, "Cl": 31.6}}, "ground_state": {"method": "r²SCAN+rVV10", "program": "our DFT code", "energy_above_hull_meV_per_atom": 15, "magnetic_order": "none"}, "notes_on_the_results": {"notes": ["The basins leave out 13% of the cell, where the density is under 0.001 electrons per bohr³."]}, "run_times": {"this_property": ["Our DFT code, r²SCAN+rVV10 single point with Bader charges (10 atoms, 196 k-points): 12 s on 4 vCPUs (AMD EPYC)."]}}